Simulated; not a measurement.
{"formula": "GaZrBr7", "space_group": "Pc", "property": "spin–orbit splittings at the band edges", "method": {"name": "r²SCAN with spin–orbit coupling", "program": "dft", "known_error": "In our tests on 11 semiconductors with no atom heavier than tellurium, r²SCAN's split-off energies were typically 5% under the measured ones (in Carrier and Wei, arXiv:cond-mat/0403409), while its gaps are usually too narrow, and its spin splittings have had only one test against measurement (Sakano et al., arXiv:1205.3005)."}, "notes": ["The bands, and so the gap, were made self-consistent with spin–orbit coupling, with no atom moved.", "Coordinates of k are in the reciprocal axes of the conventional cell.", "The remaining notes are on the crystal's structure and ground state.", "The gap of a halide in r²SCAN+rVV10 is typically 25 to 35% too narrow, by our tests."], "caution": "The crystal's structure or ground state is in some doubt; see the notes after the results.", "values": {"r²SCAN_gap_without_the_coupling_eV": 3.34, "r²SCAN_gap_with_the_coupling_eV": 3.27, "valence_top_at": "near k = (0.5, 0.17, 0)", "conduction_bottom_at": "zone-boundary point k = (0.5, 0, 0)", "valence_spin_splitting_meV": 43, "valence_spin_splitting_coefficient_α_eV_Å": 0.22, "conduction_spin_splitting_meV": 0, "conduction_spin_splitting_coefficient_α_eV_Å": 0.11}, "structure": {"cell": {"a": 6.729, "b": 6.235, "c": 15.298, "beta": 89.42}, "sites": [["Ga", "2a", 0, -0.1065, 0], ["Zr", "2a", 0.2104, 0.3092, 0.1506], ["Br", "2a", 0.0172, 0.484, 0.5025], ["Br", "2a", 0.0088, 0.466, 0.7512], ["Br", "2a", 0.3234, 0.048, 0.0055], ["Br", "2a", 0.3542, 0.0488, 0.2552], ["Br", "2a", 0.506, 0.4618, 0.6206], ["Br", "2a", 0.8196, -0.0078, 0.8822], ["Br", "2a", 0.8679, 0.0438, 0.131]], "relaxed_in": "r²SCAN+rVV10", "starting_structure": "a calculated one from the Open Quantum Materials Database"}, "ground_state": {"method": "r²SCAN+rVV10", "program": "dft", "energy_above_hull_meV_per_atom": 29, "magnetic_order": "none"}, "notes_on_the_results": {"notes": ["Without the coupling, the valence edge at the zone-boundary point k = (0.5, 0, 0) has three levels within 102 meV. With it, the second pair of levels there lies 52 meV lower than the first, and the third 116 meV lower. The closest fit to one threefold level has a split-off energy of 56 meV. That doesn't count as a value, since without the coupling another level lies only 73 meV beyond them, and may be among those pairs.", "Without the coupling, the conduction edge isn't a threefold level that lies clear of the other bands, so it gets no split-off energy.", "Spins at the valence edge: the band's two branches lie 43 meV apart. The edge lies 0.168 Å⁻¹ from the zone-boundary point k = (0.5, 0, 0), where time reversal makes them meet, and 15 meV higher than the band there. Near that point they part by 2αk, with a linear coefficient α of 0.22 eV Å along [0 1 0], 0.06 along [1 0 −2], and next to nothing at right angles to both. The spins keep mostly to one axis, roughly along [2 0 −1]. Their component along it makes up 98% of their squared length, with each direction of k weighted by its splitting squared. But the spin–orbit field that splits the branches keeps less to one axis than the spins do, since they follow it more fully along some axes than along others. The field's share, which is the largest α² over the sum of α² along α's three principal axes, is 94%, and counts as the overall share. Rashba's pattern makes up 38% of the spins' squared length, with the same weights.", "Spins at the conduction edge: the band's two branches lie within 1 meV of each other. Near the zone-boundary point k = (0.5, 0, 0) they part by 2αk, with a linear coefficient α of 0.11 eV Å along [0 1 0] and next to nothing across it. The spins keep mostly to one axis, roughly along [1 0 0]. Their component along it makes up 99% of their squared length, with each direction of k weighted by its splitting squared. Rashba's pattern makes up 59% of the spins' squared length, with the same weights.", "The remaining notes are on the crystal's structure and ground state.", "The crystal's relaxation moved far from the starting structure."]}, "run_times": {"this_property": ["r²SCAN single point (18 atoms, 18 k-points): 25 s on 4 vCPUs (Intel Xeon).", "r²SCAN single point (18 atoms, 60 k-points): 11 s on 16 vCPUs (AMD EPYC).", "r²SCAN single point with band energies, 2 runs (18 atoms, 18 k-points): 10 s (bands at 46 k-points) and 11 s (bands at 20 k-points) on 16 vCPUs (AMD EPYC).", "r²SCAN+SOC single point with band energies (18 atoms, 18 k-points, with a search for the band edges over many further k-points): 2.2 min on 16 vCPUs (AMD EPYC).", "Together these used 45 vCPU-minutes."]}}